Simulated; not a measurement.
{"formula": "Ba2Te3O8", "space_group": "C2/c", "property": "spin–orbit splittings at the band edges", "method": {"name": "r²SCAN with spin–orbit coupling", "program": "dft", "known_error": "In our tests on 11 semiconductors with no atom heavier than tellurium, r²SCAN's split-off energies were typically 5% under the measured ones (in Carrier and Wei, arXiv:cond-mat/0403409), while its gaps are usually too narrow, and its spin splittings have had only one test against measurement (Sakano et al., arXiv:1205.3005)."}, "notes": ["The bands, and so the gap, were made self-consistent with spin–orbit coupling, with no atom moved.", "The crystal has an inversion, which with time reversal keeps every level twofold, so no band's spins are split.", "Coordinates of k are in the reciprocal axes of the conventional cell.", "The remaining notes are on the crystal's structure and ground state.", "The gap in r²SCAN+rVV10 is typically 20 to 30% too narrow, by our tests."], "values": {"r²SCAN_gap_without_the_coupling_eV": 4.1, "r²SCAN_gap_with_the_coupling_eV": 4.09, "valence_top_at": "near k = (0.21, 0.46, −0.46)", "conduction_bottom_at": "near k = (0.5, 0.5, −0.48)", "valence_spin_splitting_meV": 0, "valence_spin_splitting_coefficient_α_eV_Å": 0, "conduction_spin_splitting_meV": 0, "conduction_spin_splitting_coefficient_α_eV_Å": 0}, "structure": {"cell": {"a": 14.74, "b": 6.309, "c": 13.724, "beta": 98.93}, "sites": [["Ba", "8f", 0.2248, 0.1301, 0.3528], ["Te", "4e", 0, 0.8442, 0.25], ["Te", "8f", 0.1183, 0.0955, 0.084], ["O", "8f", 0.0522, 0.0245, 0.3496], ["O", "8f", 0.1219, 0.1225, 0.6843], ["O", "8f", 0.1738, 0.3016, 0.1693], ["O", "8f", 0.2202, 0.021, 0.5394]], "relaxed_in": "r²SCAN+rVV10", "starting_structure": "a guess, made by putting other elements into another crystal's structure, and relaxing or resizing it with learned potentials"}, "ground_state": {"method": "r²SCAN+rVV10", "program": "dft", "energy_above_hull_meV_per_atom": 96, "magnetic_order": "none"}, "notes_on_the_results": {"notes": ["Without the coupling, neither edge is a threefold level that lies clear of the other bands, so no split-off energy is given."]}, "run_times": {"this_property": ["r²SCAN single point (26 atoms, 16 k-points): 17 s on 4 vCPUs (AMD EPYC).", "r²SCAN single point (26 atoms, 72 k-points): 12 s on 16 vCPUs (AMD EPYC).", "r²SCAN single point with band energies, 2 runs (26 atoms, 16 k-points): 14 s (bands at 25 k-points) and 20 s (bands at 53 k-points) on 16 vCPUs (AMD EPYC).", "r²SCAN+SOC single point with band energies (26 atoms, 16 k-points, with a search for the band edges over many further k-points): 31 s on 16 vCPUs (AMD EPYC).", "Together these used 22 vCPU-minutes."]}}